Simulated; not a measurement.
{"formula": "CaPdF6", "space_group": "R-3", "property": "surface energy and band edges", "of": {"face": "(0 0 0 1)", "termination": "half a plane of Ca, with 3 F at 1.32 Å beneath it as cut"}, "method": {"name": "r²SCAN on a slab", "program": "dft"}, "notes": ["The cut leaves half of one plane on each side, and a face that ends in a whole plane can have very different values.", "The cut breaks 12.9 Ca–F (2.27 Å) bonds per nm², for the two new faces together.", "The slab is bare and stoichiometric. A learned potential (PET-OMat) chose its cut and starting positions, from which r²SCAN relaxed it.", "The remaining notes are on the crystal's structure and ground state.", "In our tests on compounds of Rh, Ir, Pd, Pt or Au with oxygen or a halogen, the gap in r²SCAN was typically 30 to 50% narrower than HSE06's, which may itself be too wide."], "caution": "Some of these results are doubtful; see the notes after them.", "values": {"surface_energy_J_per_m2": null, "ionisation_energy_eV": null, "electron_affinity_eV": null}, "structure": {"cell": {"a": 5.184, "c": 14.659}, "sites": [["Ca", "3a", 0, 0, 0], ["Pd", "3b", 0, 0, 0.5], ["F", "18f", 0.0373, 0.3653, 0.2432]], "relaxed_in": "r²SCAN", "starting_structure": "a measured one from the Crystallography Open Database", "slab": {"atoms": 48, "thickness_A": 14.7, "surface_cell": {"a": 5.18, "b": 8.98, "gamma": 90.0}}}, "ground_state": {"method": "r²SCAN", "program": "dft", "energy_above_hull_meV_per_atom": 0, "magnetic_order": "none"}, "notes_on_the_results": {"notes": ["More than 3.5 Å below the face, neighbouring atoms move 1.3 Å against each other as the slab relaxes, so it may no longer be a piece of this crystal. So its figures are unreliable, and none is given as a value."], "on_the_method": {"known_error": "None applies, since it gives no value."}}, "run_times": {"this_property": ["The learned potential PET-OMat, first guess at the structure, which DFT may not use (8 atoms): 9 s on 4 vCPUs (AMD EPYC).", "The learned potential PET-OMat, screening and relaxations of candidate slabs, 3 runs (at most 128 atoms): from 1.7 min (1 face) to 9.6 min (14 faces) on 16 vCPUs, summing to 13 min.", "r²SCAN relaxation in a fixed cell, 4 runs (cell with vacuum): from 15 s (24 atoms, 12 k-points, 7 steps) to 46 s (48 atoms, 8 k-points, 12 steps) on 16 vCPUs (AMD EPYC), summing to 2.2 min.", "r²SCAN single point, 4 runs (cell with vacuum): from 12 s (24 atoms, 16 k-points) to 24 s (48 atoms, 8 k-points) on 16 vCPUs (AMD EPYC), summing to 78 s.", "r²SCAN single point, 4 runs: from 8 s (8 atoms, 112 k-points) to 20 s (16 atoms, 48 k-points) on 4 vCPUs (AMD EPYC), summing to 66 s.", "r²SCAN single point with band energies (40 atoms, 16 k-points, bands at 38 k-points, cell with vacuum): 42 s on 16 vCPUs (AMD EPYC).", "r²SCAN single point with band energies, 2 runs (8 atoms, bands at 1 k-point): 6 s (4×4×4 k-mesh) and 8 s (98 k-points) on 4 vCPUs (AMD EPYC).", "HSE06 single point with band energies (8 atoms, 98 k-points, bands at 2 k-points): 10 s on 16 vCPUs (AMD EPYC).", "HSE06 single point (24 atoms, 9 k-points, cell with vacuum): 4.5 min on 16 vCPUs (AMD EPYC).", "Together these used 6.0 vCPU-hours.", "These runs were for 3 cuts of its faces together."]}}